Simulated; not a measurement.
{"formula": "Y5Ru2In", "space_group": "I4/mcm", "property": "phonon-limited electrical resistivity", "method": {"name": "An attempt at harmonic phonons and their coupling to each spin's electrons by linear response in PBEsol, without spin–orbit coupling", "program": "dft", "known_error": "It leaves out magnons and disorder of the spins, and in our tests it gave 0.24 to 0.79 times the measured resistivities of seven magnets that are ordered at 300 K, and Fe's current a polarisation of 21%, against 77% measured in a film (arXiv:2412.20531)."}, "notes": ["It's in PBEsol since we don't run r²SCAN's linear response on magnets."], "caution": "The crystal's structure or ground state is in some doubt; see the notes after the results.", "structure": {"cell": {"a": 7.704, "c": 13.772}, "sites": [["Y", "4c", 0, 0, 0], ["Y", "16l", 0.1615, 0.6615, 0.1321], ["Ru", "8h", 0.3604, 0.8604, 0], ["In", "4a", 0, 0, 0.25]], "relaxed_in": "r²SCAN", "starting_structure": "a calculated one from the Alexandria database"}, "values": {"resistivity_300K_microohm_cm": null}, "ground_state": {"method": "r²SCAN", "program": "dft", "energy_above_hull_meV_per_atom": 2, "magnetic_order": "ferromagnetic", "kind_of_order_is_decided_in_this_method": false}, "notes_on_the_results": {"notes": ["No value is given. PBEsol loses its moments, so the response would be of another state than the ground state's. Either state may be the real one.", "The remaining notes are on the crystal's structure and ground state.", "DFT often gives a metal weak moments that the real one lacks, so this one's may not be real."]}, "run_times": {"this_property": ["PBEsol single point, 2 runs (16 atoms): 19 s (3×3×3 k-mesh, spin-polarised) and 31 s (245 k-points) on 4 vCPUs (Intel Xeon).", "PBEsol single point (16 atoms, 245 k-points, spin-polarised): 11 s on 16 vCPUs (AMD EPYC).", "PBEsol relaxation (16 atoms, 5×5×5 k-mesh, 6 steps): 17 s on 16 vCPUs (Intel Xeon).", "Together these used 11 vCPU-minutes."]}}